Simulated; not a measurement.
{"subject": "Diffusion of one Cl adatom on Al(110)", "series": ["Adatoms on Al(110), in which the adatom changes", "Cl adatoms on metals' fcc (110) faces, in which the substrate's metal changes"], "substrate": "The cell has Al₈₄ and one adatom, in 11.28 × 11.97 Å at 90°, and is 24.0 Å high. It was cut from the fcc crystal (a = 3.990 Å in r²SCAN+rVV10), with close-packed rows along x, and its lowest 36 atoms are held. The clean slab was relaxed in each semilocal method, also from one random shake, which found nothing lower by over 0.02 eV. No other reconstruction was tried, whatever the real face does.", "method": {"r²SCAN+rVV10": "Plane-wave PAW in the DFT code, with a cutoff of 450 eV (the middle of a smooth one), 3 × 3 k-points centred on Γ, Gaussian smearing of 0.15 eV extrapolated to zero, and a dipole correction. Sites and saddles were run without spin, unless a test of each found a lower magnetic state. Each site and saddle is converged to 0.03 eV/Å on DFT's own forces, and each saddle's DFT curvature along its path is negative or nearly zero, unless a doubt says otherwise. Forces had an SCF tolerance of 1e-6 eV an atom, which is looser than the default. Each energy had the default, and the program's search for lower electronic states.", "PBEsol": "Converged in the same way at its own lattice constant (+0.6%), with a cutoff of 420 eV. Its points began at r²SCAN+rVV10's, and it had no search of its own for other sites or paths.", "RPBE": "Converged in the same way at its own lattice constant (+1.9%), with a cutoff of 420 eV. Its points began at r²SCAN+rVV10's, and it had no search of its own for other sites or paths.", "search": "The learned potential PET-MAD-S v1.6.0 and then PET-OMat-S v1.0.0, corrected to this case's 15 r²SCAN+rVV10 points, proposed the structures. From 7 unlike places it found 2 sites and traced 4 paths between sites. Exchange with the surface's atoms isn't covered. Every energy here is DFT's, but which sites a saddle joins, and the stability of each point in other directions, rest on that corrected potential.", "left_out": "The energies have no zero-point or thermal part, and no spin–orbit coupling. The cell is neutral, and the surface has no defects but those named."}, "known_errors": ["Against 87 measured barriers on flat faces, mostly of metals, r²SCAN+rVV10's median error is 26% (0.08 eV), more often too high than too low, which misses our mark of 20%. Between cases that share an adatom or a substrate and differ by over 0.1 eV, it has the right order in 169 of 186 pairs, with a mean error of 47% of the mean difference. The measurements have errors too, and those of different laboratories sometimes differ severalfold. On the 67 that all three have, the median errors are 25% in r²SCAN+rVV10, 26% in PBEsol and 19% in RPBE.", "Against 26 measured adsorption energies of metal atoms, nearly all on metals, r²SCAN+rVV10's median error is 26% (0.53 eV; always guessing the measured median gives 15%), and it binds too strongly in 21. That misses our mark of 10%.", "A harder search from other starts, begun on another potential, was made for 24 random cases of this sort. It changed none of 31 barriers by over 0.03 eV, and 2 more had a value in only one of the searches. Rearranged structures are only met by chance, and it met one over 0.1 eV below the usual search's lowest in 1 of those cases. In one its lowest site was 1.6 eV (20%) higher.", "In 15 random cases on flat metals, two more layers with a finer k-mesh and more vacuum changed barriers by a mean of 0.01 eV (2% of their mean size) and at most 0.03 eV, and adsorption energies by a mean of 0.04 eV (1% or less of their mean size) and at most 0.14 eV. In 1 case the larger cell gave no barrier. In one more the two cells' lowest sites were unlike structures, 2.8 eV apart.", "In 11 random cases on flat metals, a wider cell changed barriers by a mean of 0.01 eV (3% of their mean size) and at most 0.07 eV, and adsorption energies by a mean of 0.04 eV (1% of their mean size) and at most 0.11 eV. In one more the two cells' lowest sites were unlike structures, 1.1 eV apart."], "meanings": "An adsorption energy is from the clean slab and the free atom, and is negative where the atom binds. A barrier for hopping is the highest saddle on the lowest route that was found from the adatom's lowest site to a copy of it, less that site's energy. A structure counts as rearranged, and not as a site, if an atom of the slab has left its place, or if the adatom lies over 2 Å below where it would touch the slab from above (by covalent radii).", "energies_eV": {"barrier for hopping, in the easiest direction": {"r²SCAN+rVV10": 0.14, "PBEsol": 0.085, "RPBE": 0.179}, "barrier for hopping, in any other direction": {"r²SCAN+rVV10": 0.413, "PBEsol": 0.27, "RPBE": 0.402}, "adsorption energy": {"r²SCAN+rVV10": -4.023, "PBEsol": -4.035, "RPBE": -3.631}}, "agreement_between_methods": ["The barrier for hopping spans 0.094 eV among these 3 methods, or 70% of their mean size.", "The adsorption energy spans 0.404 eV among these 3 methods, or 10% of their mean size.", "They agree on the sign of each energy that more than one of them gives."], "rates_per_second": {"about": "At 25, 100, 250 and 400 °C, for crossing one copy of that saddle from the site that its barrier counts from, by transition-state theory with no tunnelling or recrossing. Every method takes r²SCAN+rVV10's prefactors, which treat the adatom alone, on a held slab, as a quantum harmonic oscillator. The prefactors haven't been checked against measurements, and an error of 0.1 eV in a barrier changes a rate 49-fold at 25 °C and 5.6-fold at 400 °C.", "hopping, in the easiest direction": {"prefactor": "1.6e12, 1.6e12, 1.6e12, 1.6e12 (from vibrations of 1.5, 1.7 and 9.1 THz at the site, and 2.0 and 7.3 THz across the saddle)", "note": "The barrier is under 3 kT from 100 °C in PBEsol, and from 400 °C in r²SCAN+rVV10. The motion is then no longer by separate hops, and the rate is only a scale.", "r²SCAN+rVV10": "7.0e9, 2.1e10, 7.2e10, 1.4e11", "PBEsol": "6.0e10, 1.1e11, 2.4e11, 3.7e11", "RPBE": "1.5e9, 6.2e9, 3.0e10, 7.3e10", "fastest_over_slowest": "39, 19, 8, 5.1"}, "hopping, in any other direction": {"prefactor": "1.5e12, 1.4e12, 1.4e12, 1.4e12 (from vibrations of 1.5, 1.7 and 9.1 THz at the site, and 2.8 and 5.8 THz across the saddle)", "r²SCAN+rVV10": "1.5e5, 3.8e6, 1.5e8, 1.1e9", "PBEsol": "4.0e7, 3.2e8, 3.5e9, 1.3e10", "RPBE": "2.3e5, 5.3e6, 1.9e8, 1.4e9", "fastest_over_slowest": "2.6e2, 85, 24, 12"}}, "routes_in_r²SCAN+rVV10": {"barrier for hopping, in the easiest direction": "The route runs along the close-packed rows. On the corrected potential the route has 2 moves, of 1.5 and 1.5 Å, and advances by (2.8, 0.0) Å.", "barrier for hopping, in any other direction": "The route runs across the close-packed rows. On the corrected potential the route has 1 move, of 4.0 Å, and advances by (0.0, -4.0) Å."}, "sites_and_saddles_in_r²SCAN+rVV10": {"lowest site": {"place": "the site atop an atom", "nearest_neighbours_A": "1 Al at 2.15", "height_over_the_clean_slab's_outermost_atom_A": 2.35, "most_displaced_atom_of_the_slab": "Al, by 0.19 Å", "adatom's_Bader_charge_e": -0.86, "adatom's_Hirshfeld_moment_muB": 0.0, "change_in_the_work_function_eV": 0.38, "atoms_around_the_adatom_A": "Cl 0.00 0.00 0.00; Al 0.00 -0.01 -2.15; Al -2.88 -0.01 -2.39; Al 2.88 -0.01 -2.39; Al -1.40 1.94 -3.60; Al 1.40 1.94 -3.60; Al -1.40 -1.96 -3.60; Al 1.40 -1.96 -3.60"}, "saddle of the hop in the easiest direction": {"energy_over_the_lowest_site_eV": 0.14, "place": "0.3 Å from a short bridge, on a row", "nearest_neighbours_A": "1 Al at 2.28, 1 Al at 2.64", "height_over_the_clean_slab's_outermost_atom_A": 2.04, "most_displaced_atom_of_the_slab": "Al, by 0.08 Å", "adatom's_Bader_charge_e": -0.89, "adatom's_Hirshfeld_moment_muB": 0.0, "change_in_the_work_function_eV": 0.16, "adatom's_rough_share_of_the_motion_along_the_path": 0.92, "atoms_around_the_adatom_A": "Cl 0.00 0.00 0.00; Al -1.15 0.01 -1.96; Al 1.71 0.01 -2.02; Al 0.29 -1.94 -3.34; Al 0.29 1.96 -3.34; Al -3.95 0.01 -2.03"}, "saddle of the hop in another direction": {"energy_over_the_lowest_site_eV": 0.413, "place": "a long bridge, in the trough", "nearest_neighbours_A": "2 Al at 2.46", "height_over_the_clean_slab's_outermost_atom_A": 1.95, "most_displaced_atom_of_the_slab": "Al, by 0.35 Å", "adatom's_Bader_charge_e": -0.9, "adatom's_Hirshfeld_moment_muB": 0.0, "change_in_the_work_function_eV": 0.15, "adatom's_rough_share_of_the_motion_along_the_path": 0.92, "atoms_around_the_adatom_A": "Cl 0.00 0.00 0.00; Al 0.00 1.68 -1.80; Al 0.00 -1.68 -1.80; Al -1.46 0.00 -3.39; Al 1.46 0.00 -3.39; Al -2.83 1.93 -1.97; Al -2.83 -1.93 -1.97; Al 2.84 1.93 -1.97; Al 2.84 -1.93 -1.97"}, "other site 1": {"energy_over_the_lowest_site_eV": 0.134, "place": "a short bridge, on a row", "nearest_neighbours_A": "2 Al at 2.40", "height_over_the_clean_slab's_outermost_atom_A": 1.97, "most_displaced_atom_of_the_slab": "Al, by 0.05 Å", "adatom's_Bader_charge_e": -0.91, "adatom's_Hirshfeld_moment_muB": 0.0, "change_in_the_work_function_eV": 0.1, "atoms_around_the_adatom_A": "Cl 0.00 0.00 0.00; Al 1.42 0.00 -1.94; Al -1.43 0.00 -1.93; Al -0.01 1.95 -3.29; Al -0.01 -1.95 -3.29; Al 1.40 3.97 -1.98; Al 1.40 -3.97 -1.98; Al 4.22 0.00 -1.96; Al -1.41 3.97 -1.98; Al -1.41 -3.97 -1.98; Al -4.23 0.00 -1.96"}}, "clean_surface": {"work_function_eV": {"r²SCAN+rVV10": 4.03, "PBEsol": 4.01, "RPBE": 3.91}}, "free_atom": {"moment_muB": {"r²SCAN+rVV10": 1.0, "PBEsol": 1.0, "RPBE": 1.0}}, "run_times": ["r²SCAN+rVV10 relaxation of a bulk metal in the DFT code (1 atoms): 7 s on 8 vCPUs (AMD EPYC).", "r²SCAN+rVV10 relaxation of a clean slab (84 atoms): 137 s on 16 vCPUs (AMD EPYC).", "search for sites and paths on the learned potential PET-MAD-S v1.6.0 (85 atoms): 298 s on 8 vCPUs (AMD EPYC).", "r²SCAN+rVV10 single points that steer the search in the DFT code, 3 runs (85 atoms): 8 to 12 s each on one H100.", "search for sites and paths on the learned potential PET-OMat-S v1.0.0, corrected to the DFT points so far, 4 runs (85 atoms): 94 to 319 s each on 8 vCPUs (AMD EPYC, Intel Xeon).", "r²SCAN+rVV10 points that settle a minimum, and its search for lower states, in the DFT code, 2 runs (85 atoms): 27 to 52 s each on one H100.", "r²SCAN+rVV10 points that settle a saddle, and its search for lower states, in the DFT code, 2 runs (85 atoms): 27 to 30 s each on one H100.", "r²SCAN+rVV10 single point of a clean slab, with the search for lower states, in the DFT code (84 atoms): 140 s on 16 vCPUs (AMD EPYC).", "r²SCAN+rVV10 states of a free atom in the DFT code (1 atoms): 175 s on 8 vCPUs (AMD EPYC).", "r²SCAN+rVV10 single points for the adatom's vibrations in the DFT code, 3 runs (85 atoms): 15 to 22 s each on one H100.", "PBEsol relaxation of a bulk metal in the DFT code (1 atoms): 5 s on 8 vCPUs (AMD EPYC).", "PBEsol relaxation of a clean slab, 2 runs (84 atoms): 12 to 55 s each on 16 vCPUs (AMD EPYC).", "PBEsol single point of a clean slab, with the search for lower states, in the DFT code (84 atoms): 99 s on 16 vCPUs (AMD EPYC).", "PBEsol states of a free atom in the DFT code (1 atoms): 29 s on 8 vCPUs (AMD EPYC).", "PBEsol points that settle a minimum, and its search for lower states, in the DFT code, 2 runs (85 atoms): 18 to 30 s each on one H100.", "PBEsol points that settle a saddle, and its search for lower states, in the DFT code, 2 runs (85 atoms): 23 to 29 s each on one H100.", "RPBE relaxation of a bulk metal in the DFT code (1 atoms): 6 s on 8 vCPUs (AMD EPYC).", "RPBE relaxation of a clean slab, 2 runs (84 atoms): 13 to 66 s each on 16 vCPUs (AMD EPYC).", "RPBE single point of a clean slab, with the search for lower states, in the DFT code (84 atoms): 122 s on 16 vCPUs (AMD EPYC).", "RPBE states of a free atom in the DFT code (1 atoms): 31 s on 8 vCPUs (AMD EPYC).", "RPBE points that settle a minimum, and its search for lower states, in the DFT code, 2 runs (85 atoms): 20 to 26 s each on one H100.", "RPBE points that settle a saddle, and its search for lower states, in the DFT code, 2 runs (85 atoms): 24 to 25 s each on one H100."]}